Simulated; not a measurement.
{"formula": "HgP15", "space_group": "P-1", "property": "electric field gradients and quadrupole couplings", "method": {"name": "r²SCAN+rVV10", "program": "dft", "known_error": "These runs use's own PAW data, which differ from the ground state's."}, "notes": ["The gradients are for atoms at rest. Vzz is the tensor's principal value of largest size. A coupling is the size of eQVzz/h, for the isotope's tabulated quadrupole moment Q (Stone, IAEA, INDC(NDS)-0833, 2021). A site's number counts its element's sites in the structure's order.", "Spin–orbit coupling is left out, which can move the gradients at and beside Hg. In our tests it moved some heavy elements' by next to nothing, and Bi's in Bi₂Se₃ by over half.", "We haven't compared a gradient at Hg with measurement, so the known error doesn't cover it."], "caution": "The crystal's structure or ground state is in some doubt; see the notes after the results.", "values": {"sites": {"Hg": {"Vzz_1e21_V_per_m2": -30.9, "asymmetry": 0.57, "Vzz_axis": "at 13° to its shortest bond (to P)", "isotope": "201Hg", "quadrupole_coupling_size_MHz": 289, "highest_NQR_line_MHz": 152}, "P1": {"Vzz_1e21_V_per_m2": -8.35, "asymmetry": 0.39}, "P2": {"Vzz_1e21_V_per_m2": -10.1, "asymmetry": 0.37}, "P3": {"Vzz_1e21_V_per_m2": -9.67, "asymmetry": 0.13}, "P4": {"Vzz_1e21_V_per_m2": -8.67, "asymmetry": 0.28}, "P5": {"Vzz_1e21_V_per_m2": 6.44, "asymmetry": 0.64}, "P6": {"Vzz_1e21_V_per_m2": -8.78, "asymmetry": 0.27}, "P7": {"Vzz_1e21_V_per_m2": -6.65, "asymmetry": 0.16}, "P8": {"Vzz_1e21_V_per_m2": -9.59, "asymmetry": 0.26}, "P9": {"Vzz_1e21_V_per_m2": -9.96, "asymmetry": 0.38}, "P10": {"Vzz_1e21_V_per_m2": -9.7, "asymmetry": 0.35}, "P11": {"Vzz_1e21_V_per_m2": -8.76, "asymmetry": 0.42}, "P12": {"Vzz_1e21_V_per_m2": -9.05, "asymmetry": 0.13}, "P13": {"Vzz_1e21_V_per_m2": -9.54, "asymmetry": 0.31}, "P14": {"Vzz_1e21_V_per_m2": -8.58, "asymmetry": 0.18}, "P15": {"Vzz_1e21_V_per_m2": -9.57, "asymmetry": 0.23}}}, "structure": {"cell": {"a": 7.074, "b": 9.18, "c": 11.345, "alpha": 97.79, "beta": 102.09, "gamma": 107.83}, "sites": [["Hg", "2i", 0.2403, 0.2088, 0.4784], ["P", "2i", -0.0039, 0.3329, 0.9131], ["P", "2i", 0.0696, 0.496, 0.3449], ["P", "2i", 0.0291, 0.9132, 0.1523], ["P", "2i", 0.0907, 0.7312, 0.7862], ["P", "2i", 0.0892, 0.9149, 0.3493], ["P", "2i", 0.247, 0.6283, 0.2343], ["P", "2i", 0.1937, 0.4147, 0.6636], ["P", "2i", 0.2485, 0.7981, 0.6422], ["P", "2i", 0.2862, 0.4346, 0.8664], ["P", "2i", 0.3247, 0.0105, 0.1056], ["P", "2i", 0.334, 0.6839, 0.9298], ["P", "2i", 0.369, 0.8544, 0.3711], ["P", "2i", 0.3955, 0.2648, 0.1463], ["P", "2i", 0.4422, 0.6463, 0.654], ["P", "2i", 0.4445, 0.0336, 0.7486]], "relaxed_in": "r²SCAN+rVV10", "starting_structure": "a guess, made by putting other elements into another crystal's structure, and relaxing or resizing it with learned potentials"}, "ground_state": {"method": "r²SCAN+rVV10", "program": "dft", "energy_above_hull_meV_per_atom": 36, "magnetic_order": "none"}, "notes_on_the_results": {"notes": ["The remaining notes are on the crystal's structure and ground state.", "The crystal's relaxation moved far from the starting structure.", "In r²SCAN+rVV10, a gap as narrow as this crystal's is often half the real one, or less."]}, "run_times": {"this_property": ["r²SCAN+rVV10 single point with electric field gradients (32 atoms, 72 k-points): 32 s on 4 vCPUs (Intel Xeon)."]}}